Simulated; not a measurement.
{"formula": "In6S7", "space_group": "P2_1/m", "property": "relaxed structure and ground state", "method": {"name": "r²SCAN", "program": "VASP 6.6.1", "in_general": "The crystal is relaxed with density functional theory in VASP, a plane-wave PAW code, using r²SCAN, a meta-GGA functional, with spin. DFT starts from a learned potential's guess (PET-MAD or PET-OMat) where that lies near the starting structure, and from the starting structure too where the guess goes far. A few collinear magnetic orders are tried wherever a moment survives, and the relaxation keeps the starting symmetry unless such an order lowers it. All this is at 0 K, for perfectly ordered crystals, without zero-point energy, spin–orbit coupling, a Hubbard U or long-range dispersion forces. VASP gives the energies, forces and stresses, and our own optimiser moves the atoms and the cell, with the stress corrected for the finite cutoff."}, "values": {"volume_Å3_per_atom": 23.42, "density_g_per_cm3": 4.98, "formation_energy_eV_per_atom": -0.709, "cohesive_energy_eV_per_atom": 3.39, "band_gap_eV": 0.46, "least_direct_gap_eV": 0.46, "magnetic_order": "none"}, "structure": {"cell": {"a": 9.168, "b": 3.906, "c": 17.384, "beta": 101.99}, "sites": [["In", "2e", 0.0238, 0.25, 0.1035], ["In", "2e", 0.0713, 0.25, 0.6239], ["In", "2e", 0.327, 0.25, 0.969], ["In", "2e", 0.4722, 0.25, 0.777], ["In", "2e", 0.6442, 0.25, 0.453], ["In", "2e", 0.8172, 0.25, 0.6874], ["S", "2e", 0.1163, 0.25, 0.8485], ["S", "2e", 0.1671, 0.25, 0.4971], ["S", "2e", 0.2381, 0.25, 0.2286], ["S", "2e", 0.5371, 0.25, 0.0894], ["S", "2e", 0.5583, 0.25, 0.5898], ["S", "2e", 0.751, 0.25, 0.324], ["S", "2e", 0.8314, 0.25, 0.9675]], "relaxed_in": "r²SCAN", "starting_structure": "a measured one from the Crystallography Open Database", "before_relaxation": {"space_group": "P2_1/m", "cell": {"a": 9.09, "b": 3.887, "c": 17.192, "beta": 101.95}, "sites": [["In", "2e", 0.0213, 0.25, 0.1044], ["In", "2e", 0.0662, 0.25, 0.6214], ["In", "2e", 0.3281, 0.25, 0.9682], ["In", "2e", 0.4704, 0.25, 0.7747], ["In", "2e", 0.6447, 0.25, 0.4535], ["In", "2e", 0.8181, 0.25, 0.6889], ["S", "2e", 0.1174, 0.25, 0.8461], ["S", "2e", 0.1654, 0.25, 0.4947], ["S", "2e", 0.2403, 0.25, 0.2283], ["S", "2e", 0.5359, 0.25, 0.0895], ["S", "2e", 0.5562, 0.25, 0.5906], ["S", "2e", 0.7563, 0.25, 0.3257], ["S", "2e", 0.8311, 0.25, 0.9675]]}}, "measured": ["Measured at an unlisted temperature: a = 9.090 Å, b = 3.887 Å, c = 17.192 Å and β = 101.95° (Hogg and Duffin, Acta Crystallographica 23, 111, 1967; COD 2310405). The relaxed volume is 2.5% larger. In the measured cell, the relaxed fractional coordinates put every atom within 0.06 Å of its measured place."], "notes_on_the_results": {"notes": ["Relaxed In₆S₇: space group P2_1/m, 26 atoms in the primitive cell, 23.42 Å³ per atom, 4.98 g/cm³", "Neighbours: In1, In3 and In5 have 6 S at 2.53 to 2.79 Å [InS₆ octahedron, uneven bonds, angles 84 to 99°]. In2 has 5 S (1 at 2.54, 2 at 2.58 and 2 at 3.33 Å) and 1 In at 2.78 Å [1 more S at 3.84 Å]. In4 has 7 S at 3.05 to 3.50 Å [1 more S at 3.72 Å]. In6 has 3 S (2 at 2.55 and 1 at 2.62 Å) and 1 In at 2.78 Å [InS₃, with angles of 96 and 100°]. S1 has 3 In (1 at 2.54 and 2 at 2.57 Å). S2 has 5 In (1 at 2.54, 2 at 2.63 and 2 at 3.33 Å). S3 has 5 In (2 at 2.55, 1 at 2.61 and 2 at 3.31 Å). S4 and S6 have 5 In (3 at 2.53 to 2.63 and 2 at 3.05 to 3.10 Å). S5 has 5 In (4 at 2.62 to 2.69 and 1 at 3.50 Å). S7 has 5 In (1 at 2.64 and 4 at 2.79 Å).", "Formation energy: −0.709 eV per atom, from tetragonal In (space group I4/mmm) and orthorhombic S₈ (space group Fddd).", "Magnetism: no moments survive from a start with parallel spins.", "Band gap (r²SCAN): 0.46 eV, direct, at the zone-boundary point k = (0, 0, 0.5). Here k is in the reciprocal axes of the conventional cell."]}, "run_times": {"this_calculation": ["The learned potential PET-MAD, first guess at the structure, which DFT may not use (26 atoms): 12 s on 4 vCPUs (Intel Xeon).", "VASP, r²SCAN single point (26 atoms, 8 k-points, spin-polarised, light settings): 14 min on 4 vCPUs (AMD EPYC).", "The learned potential PET-OMat, finite-difference Hessian to precondition DFT's relaxation, 2 runs (26 atoms): 11 to 19 s each on 4 vCPUs (AMD EPYC).", "VASP, r²SCAN relaxation, 2 runs (26 atoms): 16 min (36 k-points, 3 steps) and 18 min (16 k-points, 4 steps) on 16 vCPUs (AMD EPYC).", "VASP, r²SCAN single point with band energies (26 atoms, 36 k-points, bands at 100 k-points): 44 min on 16 vCPUs (Intel Xeon).", "Together these used 22 vCPU-hours."]}}